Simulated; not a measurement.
{"material": "amorphous Hf₅₀Al₃₉Si₁₁ oxide", "nominal_atomic_percent": {"Al": 13.9, "Hf": 17.83, "O": 64.35, "Si": 3.92}, "how_its_cells_were_made": "The learned potential PET-MAD-S 1.6 cooled 6 melts of about 101 atoms (starting temperature 3700 to 4300 K) at 82 to 94 K/ps, with its pressure corrected to DFT's, to 45% of their starting temperature, and then to 300 K in a few ps. VASP, in r²SCAN+rVV10 without spin, then relaxed each glass's atoms and volume at 0 K. Springs kept the hot anions from pairing. So fast a quench leaves more disorder than a real glass has, and the composition may really crystallise or unmix.", "cell": "Number 3 of 6. One cell's values scatter about the glass's.", "atoms_in_the_cell": {"Al": 14, "Hf": 18, "O": 65, "Si": 4}, "structure": {"method": "A learned potential's quench, last relaxed in r²SCAN+rVV10 by our DFT code.", "cubic_cell_side_angstrom": 10.674, "positions_angstrom": {"Al": [[4.89, 6.94, 9.34], [0.96, 1.69, 8.22], [6.97, 6.91, 3.92], [2.74, 1.76, 3.99], [3.02, 4.62, 9.23], [1.05, 9.29, 7.83], [4.04, 4.67, 3.55], [1.39, 4.57, 2.84], [3.95, 2.98, 0.71], [5.73, 3.55, 5.45], [7.94, 2.98, 0.77], [9.33, 4.63, 4.84], [3.42, 5.67, 6.61], [6.62, 0.67, 6.49]], "Hf": [[10.12, 1.73, 2.98], [7.87, 5.61, 7.19], [9.86, 6.69, 2.47], [7.84, 5.74, 10.21], [4.27, 8.92, 4.75], [9.28, 9.09, 5.43], [0.48, 4.12, 0.06], [6.21, 2.7, 8.8], [1.43, 0.53, 0.02], [0.82, 9.62, 2.88], [3.96, 10.2, 8.2], [6.2, 1.79, 3.16], [7.15, 10.42, 10.06], [4.3, 10.48, 1.67], [1.94, 8.05, 0.1], [6.56, 8.47, 7.12], [0.22, 6.38, 7.81], [1.65, 7.02, 4.76]], "O": [[5.94, 7.72, 5.14], [5.34, 10.06, 0.0], [8.21, 7.47, 6.29], [4.15, 0.8, 3.49], [9.47, 2.75, 4.81], [4.31, 4.75, 5.4], [9.33, 10.31, 3.38], [10.64, 2.49, 7.11], [2.51, 3.93, 0.13], [1.2, 0.92, 3.71], [6.66, 10.51, 2.92], [4.0, 5.82, 8.29], [7.45, 1.81, 10.21], [7.65, 9.28, 8.61], [9.97, 0.28, 5.86], [9.72, 5.22, 6.46], [3.44, 6.95, 10.48], [3.47, 7.28, 5.67], [5.79, 6.18, 2.85], [2.99, 2.02, 5.66], [0.17, 5.26, 3.97], [2.65, 9.72, 9.76], [8.17, 2.19, 2.32], [7.56, 9.93, 5.97], [4.58, 8.89, 2.82], [2.34, 9.7, 1.48], [2.62, 5.86, 3.43], [4.65, 3.42, 9.74], [8.02, 8.24, 3.29], [5.88, 6.38, 0.11], [4.34, 4.56, 1.65], [6.87, 4.37, 1.0], [9.13, 4.05, 0.04], [5.3, 1.91, 1.39], [1.64, 5.92, 6.44], [0.35, 8.18, 1.51], [6.26, 1.78, 5.18], [0.06, 0.46, 1.43], [0.95, 7.93, 9.02], [5.04, 2.9, 7.08], [5.51, 3.6, 3.67], [1.18, 5.24, 9.18], [10.55, 8.02, 4.02], [8.41, 5.79, 3.8], [0.09, 8.29, 6.67], [2.55, 9.61, 7.02], [8.03, 1.74, 7.04], [2.69, 3.39, 3.29], [7.35, 4.27, 8.67], [9.18, 6.21, 8.8], [2.7, 3.91, 7.59], [2.85, 1.47, 8.17], [7.22, 4.45, 5.74], [4.88, 8.46, 8.44], [0.71, 2.27, 9.87], [2.23, 8.92, 4.16], [3.0, 1.42, 0.78], [5.12, 10.04, 6.33], [0.52, 0.06, 8.7], [0.33, 3.21, 2.07], [6.57, 6.71, 8.36], [0.68, 5.62, 1.47], [5.89, 0.7, 8.27], [8.61, 6.71, 1.0], [8.18, 9.74, 0.96]], "Si": [[9.47, 1.79, 6.27], [5.68, 5.42, 1.44], [7.99, 9.7, 2.55], [3.41, 2.58, 7.06]]}}, "density": {"method": "The volume that VASP's r²SCAN+rVV10 gave after the learned potential's quench.", "known_error": "It was 4% from the measured density (root mean square) in 45 oxide glasses and dense films.", "g_per_cm3": 6.48}, "thermal_conductivity": {"method": "Calculated by the harmonic theory of Allen and Feldman, in r²SCAN+rVV10 without spin, by our plane-wave PAW DFT code. That relaxed the cell's atoms again at its volume, to 0.003 eV/Å, and found its force constants by perturbation theory, at 500 eV and Γ. They were interpolated to 4×4×4 wavevectors, with the long-ranged forces of the Born charges. A mode's diffusivity sums its couplings to the others by the heat flux, and we gave that sum's delta function a Gaussian's standard deviation of 1.3 meV, which is four spacings of the lower half of the modes. The modes have Bose–Einstein statistics, and the structure is frozen at every temperature. Anharmonicity, the long free paths of sound waves, any electrons' heat and a film's interfaces are left out.", "known_error": "It usually reads low, and it failed its check on films. For about 55 bulk oxide glasses at room temperature, it gave a median 0.8 of the measured value, and 0.65 to 1.1 for eight in ten. About a quarter of those were measured as diffusivities, which we multiplied by our own heat capacities. For 19 oxide and nitride films the median was 0.8 too, but that range was 0.5 to 1.6, and it predicted the changes between one laboratory's films no better than assuming none. In–Zn and In–Ga–Zn oxides read 0.45 to 0.75, and no oxide of Hf or Zr could be checked. Other temperatures are nearly unchecked, and the cold values can be much lower still, as Si₃N₄'s was at 100 K.", "cautions": ["Some of these results are doubtful; see the notes after them."], "at_300_k_w_per_m_k": 0.82, "along_x_y_and_z_at_300_k_w_per_m_k": [0.826, 0.771, 0.863], "by_temperature_w_per_m_k": {"100 K": 0.367, "150 K": 0.526, "200 K": 0.652, "250 K": 0.748, "300 K": 0.82, "400 K": 0.914, "500 K": 0.968, "600 K": 1.0}, "notes_on_the_results": {"cautions": ["In this cell, some interpolated modes away from Γ are imaginary, and are left out."]}}, "dielectric_response": {"method": "Perturbation theory in r²SCAN+rVV10 by our DFT code, on a shifted 2×2×2 mesh, with the ions' part from the harmonic modes at Γ. One soft mode can dominate that part in a cell.", "known_error": "These weren't themselves checked against measurements. In 356 oxide cells both constants were a median 2% above those of a method in VASP, whose static constant erred by about 25% against measured oxides. That one was 1.6 to 1.8 times too high for five of nine films with much La or Zr, and only 0.4 to 0.6 of the four highest measured constants, those of Nb₂O₅, SrTa₂O₆, LaLuO₃ and a bismuth borate.", "electronic_dielectric_constant": 3.52, "static_dielectric_constant": 16.4, "mean_born_charges_e": {"Al": 3.0, "Hf": 4.72, "O": -2.16, "Si": 3.41}}, "run_times": ["r²SCAN+rVV10 relaxation, perturbation theory with a field and Allen–Feldman sums in our DFT code (101 atoms): 533 s on 16 vCPUs (AMD EPYC)."]}